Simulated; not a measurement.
{"series": "Pd through monolayer 1H-MoS₂ with no defect, under biaxial tension", "what_changes": "the strain", "about": "These values are gathered from the members' own records, and the series may have further members that aren't given here. A pair of members is compared in the methods that have both. The methods disagree on it if two put it in opposite orders, each by more than any stated margin, and it's otherwise too close to tell if one is within that margin. Signs are counted likewise. A percentage is null where the mean size is within the margin. Agreement between methods doesn't show that they're right.", "quantities": [{"quantity": "the barrier for one neutral atom to pass through, from where it lands on the upper face (0 where it falls into the opening; a low one can hide a deep trap, as it leaves out the energy to get away), in eV", "methods_and_checks": ["Plane-wave PAW DFT in our DFT code, on a neutral, free-standing sheet. r²SCAN+rVV10 (in TaS₂ and NbS₂, rev-vdW-DF2) relaxed the minima and paths, which the learned potential PET-MAD-S 1.6 proposed, and the other functionals are single points at its structures. The barriers are unchecked, as we found no measured one for a metal's passage through a known opening. Against related measurements, mostly on supported sheets or bulk crystals, r²SCAN+rVV10 missed two of our marks. Taking a top under the free atom's energy plus 0.3 eV as passable, it gave 4 of 5 reported outcomes (3 of them inferred with DFT's help), but not the only one that was blocked, Au at bilayer silica. For K on graphene it gave a binding 46% (0.46 eV) stronger, and a height just over 7% lower, than those on graphite, against marks of 25% and 7%. It met our marks on 6 bond lengths in graphene's holes (1.2% off on average; 4 are EXAFS fits of N-doped carbon powders) and on adatoms' sites and magnetism (5 of 6 right, but not Co's site). The search can miss a lower path or minimum. A second one, with other random starts and twice the effort, moved 5 of 58 random cases' barriers by over 0.1 eV: one down by 0.4 eV (53%), and four up by 8 to 14%. Another learned potential led DFT to a barrier over 0.1 eV lower in 2 of 27 (by 4 to 5%), and to such a deeper minimum in 1 of 28 (by 7% of its binding). Cells about twice as large moved 10 barriers by 0.05 eV on average (1.5% of their mean, but 45% of the smallest), and their binding energies by up to 7%, though the cases that depend most on the k-mesh weren't among them. In 4 cases VASP, on the same structures, differed by up to 0.02 eV in the barrier (at most 8%) and up to 0.13 eV in the binding energy (29% of that one)."], "members": [{"member": "0%", "note": "In r²SCAN+rVV10 the cell's moment is 0 μB at the upper landing and 2 at the top, so the barrier assumes that the spin changes freely on the way. The top is a crossing of two electronic states, and not a smooth saddle. Other functionals would put that crossing elsewhere, so their single points there are probably too low.", "r²SCAN+rVV10": 5.62, "HSE06+rVV10": 5.32, "rev-vdW-DF2": 5.55, "RPBE": 5.99}, {"member": "2%", "r²SCAN+rVV10": 4.21, "HSE06+rVV10": 3.82, "rev-vdW-DF2": 4.21, "RPBE": 4.64}, {"member": "4%", "note": "In r²SCAN+rVV10 the cell's moment is 0 μB at the upper landing and 2 at the top, so the barrier assumes that the spin changes freely on the way.", "r²SCAN+rVV10": 3.12, "HSE06+rVV10": 2.91, "rev-vdW-DF2": 3.2, "RPBE": 3.46}, {"member": "6%", "note": "In r²SCAN+rVV10 the cell's moment is 0 μB at the upper landing and 2 at the top, so the barrier assumes that the spin changes freely on the way.", "r²SCAN+rVV10": 2.22, "HSE06+rVV10": 1.96, "rev-vdW-DF2": 2.37, "RPBE": 2.65}], "agreement": {"margin": 0.1, "all methods": {"on_each_member's_sign": {"agree": 4, "disagree": 0}, "on_each_pair's_order": {"agree": 6, "disagree": 0}}, "HSE06+rVV10 against r²SCAN+rVV10": {"on_each_member's_sign": {"agree": 4, "disagree": 0}, "on_each_pair's_order": {"agree": 6, "disagree": 0}, "mean_difference": -0.29, "mean_absolute_difference_as_percent_of_the_mean_size": 7.6, "mean_absolute_difference_in_changes_between_members_as_percent_of_their_mean_size": 5.1}, "rev-vdW-DF2 against r²SCAN+rVV10": {"on_each_member's_sign": {"agree": 4, "disagree": 0}, "on_each_pair's_order": {"agree": 6, "disagree": 0}, "mean_difference": 0.04, "mean_absolute_difference_as_percent_of_the_mean_size": 2.0, "mean_absolute_difference_in_changes_between_members_as_percent_of_their_mean_size": 6.6}, "RPBE against r²SCAN+rVV10": {"on_each_member's_sign": {"agree": 4, "disagree": 0}, "on_each_pair's_order": {"agree": 6, "disagree": 0}, "mean_difference": 0.392, "mean_absolute_difference_as_percent_of_the_mean_size": 10.3, "mean_absolute_difference_in_changes_between_members_as_percent_of_their_mean_size": 2.9}}}, {"quantity": "the atom's binding energy in the deepest minimum that was found at the opening with the sheet's atoms in their places, from the free atom (positive where it binds), in eV", "methods_and_checks": ["Plane-wave PAW DFT in our DFT code, on a neutral, free-standing sheet. r²SCAN+rVV10 (in TaS₂ and NbS₂, rev-vdW-DF2) relaxed the minima and paths, which the learned potential PET-MAD-S 1.6 proposed, and the other functionals are single points at its structures. The barriers are unchecked, as we found no measured one for a metal's passage through a known opening. Against related measurements, mostly on supported sheets or bulk crystals, r²SCAN+rVV10 missed two of our marks. Taking a top under the free atom's energy plus 0.3 eV as passable, it gave 4 of 5 reported outcomes (3 of them inferred with DFT's help), but not the only one that was blocked, Au at bilayer silica. For K on graphene it gave a binding 46% (0.46 eV) stronger, and a height just over 7% lower, than those on graphite, against marks of 25% and 7%. It met our marks on 6 bond lengths in graphene's holes (1.2% off on average; 4 are EXAFS fits of N-doped carbon powders) and on adatoms' sites and magnetism (5 of 6 right, but not Co's site). The search can miss a lower path or minimum. A second one, with other random starts and twice the effort, moved 5 of 58 random cases' barriers by over 0.1 eV: one down by 0.4 eV (53%), and four up by 8 to 14%. Another learned potential led DFT to a barrier over 0.1 eV lower in 2 of 27 (by 4 to 5%), and to such a deeper minimum in 1 of 28 (by 7% of its binding). Cells about twice as large moved 10 barriers by 0.05 eV on average (1.5% of their mean, but 45% of the smallest), and their binding energies by up to 7%, though the cases that depend most on the k-mesh weren't among them. In 4 cases VASP, on the same structures, differed by up to 0.02 eV in the barrier (at most 8%) and up to 0.13 eV in the binding energy (29% of that one)."], "members": [{"member": "0%", "note": "The top is a crossing of two electronic states, and not a smooth saddle. Other functionals would put that crossing elsewhere, so their single points there are probably too low.", "r²SCAN+rVV10": 2.65, "HSE06+rVV10": 2.15, "rev-vdW-DF2": 2.34, "RPBE": 1.52}, {"member": "2%", "r²SCAN+rVV10": 2.77, "HSE06+rVV10": 2.27, "rev-vdW-DF2": 2.46, "RPBE": 1.65}, {"member": "4%", "r²SCAN+rVV10": 2.89, "HSE06+rVV10": 2.38, "rev-vdW-DF2": 2.57, "RPBE": 1.76}, {"member": "6%", "r²SCAN+rVV10": 3.0, "HSE06+rVV10": 2.49, "rev-vdW-DF2": 2.68, "RPBE": 1.87}], "agreement": {"margin": 0.1, "all methods": {"on_each_member's_sign": {"agree": 4, "disagree": 0}, "on_each_pair's_order": {"agree": 6, "disagree": 0}}, "HSE06+rVV10 against r²SCAN+rVV10": {"on_each_member's_sign": {"agree": 4, "disagree": 0}, "on_each_pair's_order": {"agree": 6, "disagree": 0}, "mean_difference": -0.505, "mean_absolute_difference_as_percent_of_the_mean_size": 17.9, "mean_absolute_difference_in_changes_between_members_as_percent_of_their_mean_size": 3.4}, "rev-vdW-DF2 against r²SCAN+rVV10": {"on_each_member's_sign": {"agree": 4, "disagree": 0}, "on_each_pair's_order": {"agree": 6, "disagree": 0}, "mean_difference": -0.315, "mean_absolute_difference_as_percent_of_the_mean_size": 11.1, "mean_absolute_difference_in_changes_between_members_as_percent_of_their_mean_size": 3.4}, "RPBE against r²SCAN+rVV10": {"on_each_member's_sign": {"agree": 4, "disagree": 0}, "on_each_pair's_order": {"agree": 6, "disagree": 0}, "mean_difference": -1.13, "mean_absolute_difference_as_percent_of_the_mean_size": 39.9, "mean_absolute_difference_in_changes_between_members_as_percent_of_their_mean_size": 2.6}}}]}